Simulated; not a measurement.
{"formula": "NaPt2Se3", "space_group": "P6_3mc", "property": "elastic stiffness", "method": {"name": "r²SCAN, from the stresses under strains of about 1% with the atoms relaxed, at 0 K", "program": "dft", "known_error": "In our tests of r²SCAN on semiconductors and insulators without moments, the bulk modulus was typically 6% from the measured one (167 crystals), and the shear modulus 4%, mostly too high (57)."}, "notes": ["The constants are the independent ones, in Voigt's notation, with x along a and y in the plane of a and b.", "The first three moduli are a polycrystal's, as Hill's means of Reuss's and Voigt's bounds, and they give the sound speeds and the Debye temperature. The hydrostatic bulk modulus is a single crystal's, in the limit of zero pressure. The minimum conductivity is Cahill's estimate of what vibrations alone would carry in the same solid fully disordered, at high temperature, and isn't the crystal's.", "An elastically stable crystal can still have unstable vibrations.", "The values leave out spin–orbit coupling.", "The remaining notes are on the crystal's structure and ground state.", "The gap in r²SCAN is typically 20 to 30% too narrow, by our tests.", "With spin–orbit coupling a gap in r²SCAN is usually too narrow, so it needn't be nearer the real one than the gap without."], "caution": "Some of these results are doubtful; see the notes after them.", "structure": {"cell": {"a": 7.418, "c": 11.555}, "sites": [["Na", "2a", 0, 0, 0], ["Na", "2b", "1/3", "2/3", 0.1216], ["Pt", "2b", "1/3", "2/3", 0.8066], ["Pt", "6c", 0.1659, 0.8341, 0.314], ["Se", "6c", 0.16, 0.84, 0.7034], ["Se", "6c", 0.4988, 0.5012, 0.4194]], "relaxed_in": "r²SCAN", "starting_structure": "a calculated one from the Materials Project"}, "values": {"bulk_modulus_GPa": 36.8, "shear_modulus_GPa": 16.7, "young_modulus_GPa": 43.6, "poisson_ratio": 0.3, "elastically_stable": true, "elastic_constants_GPa": {"C11": 96.2, "C12": 35.6, "C13": 21.1, "C33": 34.1, "C44": 9.0}, "density_g_per_cm3": 7.84, "hydrostatic_bulk_modulus_GPa": 31.1, "bulk_modulus_bounds_GPa": [31.1, 42.5], "shear_modulus_bounds_GPa": [13.9, 19.6], "universal_anisotropy_index": 2.4, "bulk_over_shear_modulus": 2.2, "young_moduli_along_x_y_z_GPa": [77.0, 77.0, 27.3], "linear_compressibilities_along_x_y_z_per_TPa": [3.61, 3.61, 24.9], "longitudinal_sound_speed_km_per_s": 2.75, "transverse_sound_speed_km_per_s": 1.46, "mean_sound_speed_km_per_s": 1.63, "debye_temperature_K": 171, "minimum_lattice_thermal_conductivity_W_per_m_K": 0.39}, "ground_state": {"method": "r²SCAN", "program": "dft", "energy_above_hull_meV_per_atom": 0, "magnetic_order": "none"}, "notes_on_the_results": {"notes": ["The crystal is so anisotropic that its polycrystal's moduli are only a rough guide.", "The remaining notes are on the crystal's structure and ground state.", "The ground state's band edges weren't searched for again with spin–orbit coupling, so its gap with that may be too wide."]}, "run_times": {"this_property": ["r²SCAN relaxation in a fixed cell for the elastic constants, 4 runs (24 atoms, 48 k-points): from 48 s (4 steps) to 5.0 min (5 steps) on 4 vCPUs, summing to 8.8 min.", "r²SCAN relaxation in a fixed cell for the elastic constants (24 atoms, 48 k-points, 5 steps): 5 s on one H100 GPU.", "Together these used 35 vCPU-minutes and 5 s of an H100."]}}